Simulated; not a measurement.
{"formula": "Ca2Ru5B4", "space_group": "Fmmm", "property": "Mössbauer parameters", "of": {"nucleus": "99Ru"}, "method": {"name": "r²SCAN", "program": "dft", "known_error": "In our tests its isomer shifts missed 11 measured ones by 0.06 mm/s on average, of a range of 1.9."}, "notes": ["The parameters are for atoms at rest. Velocities are for the γ ray of 89.4 keV. The coupling is eQVzz, for the excited level's tabulated quadrupole moment Q of +231 mb (Stone, IAEA, INDC(NDS)-0833, 2021). A site's number counts its element's sites in the structure's order.", "The hyperfine field rests on the calculated magnetic order, leaves out its orbital and dipolar parts, which can be as large, and isn't given as a value. In our tests on two oxides, with parallel spins, it was 0.9 and 2.9 times the measured one.", "The isomer shift is against Ru metal, from the density at the nucleus by a straight line that is fitted to the measured shifts of 11 sites. Four of those are complex ions, which we calculated in salts of our own choice. We haven't compared this nucleus's calculated couplings with measured ones.", "The gradients are those of the magnetic state, whose order, uneven filling of the orbitals or slight distortion can give a site a gradient or an asymmetry that the structure's symmetry forbids.", "Where the asymmetry is near 1, the signs and Vzz's axis say little.", "The remaining notes are on the crystal's structure and ground state.", "r²SCAN can give a metal moments that are too large, or that the real one lacks, and can choose the wrong order."], "caution": "The crystal's structure or ground state is in some doubt; see the notes after the results.", "structure": {"cell": {"a": 5.452, "b": 9.917, "c": 11.237}, "sites": [["Ca", "8i", 0, 0, 0.3547], ["Ru", "4a", 0, 0, 0], ["Ru", "8e", 0.25, 0.25, 0], ["Ru", "8f", 0.25, 0.25, 0.25], ["B", "16m", 0, 0.1607, 0.1331]], "relaxed_in": "r²SCAN", "starting_structure": "a calculated one, made by putting other elements into a structure from the Materials Project or the Crystallography Open Database and relaxing it with the learned potential PET-OMat"}, "values": {"sites": {"Ru1": {"isomer_shift_mm_per_s": -0.18, "quadrupole_coupling_mm_per_s": 0.5, "Vzz_1e21_V_per_m2": 6.4, "asymmetry": 0.88, "Vzz_axis": "along a", "contact_hyperfine_field_T": null}, "Ru2": {"isomer_shift_mm_per_s": -0.18, "quadrupole_coupling_mm_per_s": 0.96, "Vzz_1e21_V_per_m2": 12.4, "asymmetry": 0.43, "Vzz_axis": "at 90° to its shortest bond (to B)", "contact_hyperfine_field_T": null}, "Ru3": {"isomer_shift_mm_per_s": -0.03, "quadrupole_coupling_mm_per_s": 1.01, "Vzz_1e21_V_per_m2": 13.0, "asymmetry": 0.63, "Vzz_axis": "along b", "contact_hyperfine_field_T": null}}, "mean_isomer_shift_mm_per_s": -0.12}, "ground_state": {"method": "r²SCAN", "program": "dft", "energy_above_hull_meV_per_atom": 34, "magnetic_order": "antiferromagnetic"}, "notes_on_the_results": {"notes": ["At Ru1 the calculation gives a contact hyperfine field of zero.", "At Ru2 the calculation gives a contact hyperfine field of size 16.8 T.", "At Ru3 the calculation gives a contact hyperfine field of zero.", "By Löwdin's projections, Ru1's d orbitals hold 7.34 electrons, and dxy + dx²−y² − (dxz + dyz)/2 − dz² is −0.39, with z along the axis of Vzz; Ru2's d orbitals hold 7.15 electrons, and dxy + dx²−y² − (dxz + dyz)/2 − dz² is −0.21, with z along the axis of Vzz; Ru3's d orbitals hold 7.30 electrons, and dxy + dx²−y² − (dxz + dyz)/2 − dz² is −0.29, with z along the axis of Vzz. These counts move charge from anions to cations, so they compare only between sites with like neighbours, and to about 0.03 electron. A positive imbalance makes Vzz more positive, but uneven p orbitals, which aren't counted, often outweigh it.", "The remaining notes are on the crystal's structure and ground state.", "The ground state leaves out spin–orbit coupling, which is strong on Ru, and can change or remove the moments, and with them the order and any gap."]}, "run_times": {"this_property": ["r²SCAN single point with electric field gradients, 2 runs (22 atoms, spin-polarised): 50 s (300 k-points) and 92 s (700 k-points) on 16 vCPUs (AMD EPYC).", "r²SCAN single point (22 atoms, 300 k-points, spin-polarised): 61 s on 16 vCPUs (AMD EPYC).", "Together these used 54 vCPU-minutes."]}}